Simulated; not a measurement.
{"formula": "Ag2ZnSiTe4", "space_group": "I-4", "property": "point defect", "of": {"defect": "Sr on Ag's site", "site": ["Ag", "2c", 0, 0.5, 0.25]}, "method": {"name": "r²SCAN+rVV10 supercell at one k-point, searched from several starting structures in PBEsol, corrected for its size, and set against HSE06's band edges", "program": "VASP 6.6.1, with our DFT code for the band edges and the permittivity, and pydefect 0.10.1 for the correction", "known_error": "Twenty donors' levels were 0.15 eV from measured ones on average, but the seven deeper than 0.1 eV were 0.4 off and the worst 1.4; formation energies were 0.5 eV off for Schottky and Frenkel pairs, nearly all in halides, and a like calculation of neutral oxygen vacancies was 0.8 eV off."}, "notes": ["Charges from +1 to −1 were calculated, in a supercell of 48 atoms whose images lie 11.6 Å apart. There, at one mean-value k-point, away from Γ, VASP relaxed eleven defect structures with PBEsol, and then, with r²SCAN+rVV10, the best at each charge that the defect held. A relaxation stops, often at its first step in the second functional, once it is predicted to gain under 4 meV more in the first or 8 meV in the second, and that gain is counted. One that runs out of steps may have up to 50 meV left. The size correction (after Kumagai and Oba) uses a static permittivity of 11.1 to 11.2 by axis. Of two sites it is on the one that is lowest at a charge of +1, by 0.40 eV in PBEsol. Its other charges were started only there, and on another site its levels may differ.", "A DX centre isn't ruled out, since the search has missed that deep state of charge −1 in other such donors. Only the nearest neighbours are listed, so longer bonds may be left out.", "The remaining notes are on the crystal's structure and ground state.", "r²SCAN+rVV10 puts Cu's and Ag's filled d levels too high, so such a compound's gap is typically 0.6 to 1.1 eV too narrow, and can close.", "With spin–orbit coupling a gap in r²SCAN+rVV10 is usually too narrow, so it needn't be nearer the real one than the gap without."], "caution": "Some of these results are doubtful; see the notes after them.", "values": {"stable_charges": null, "transition_levels": null, "formation_energy_with_fermi_level_at_valence_band_top_eV": null, "formation_energy_with_fermi_level_in_mid_gap_eV": null}, "structure": {"cell": {"a": 6.303, "c": 11.82}, "sites": [["Ag", "2a", 0, 0, 0], ["Ag", "2c", 0, 0.5, 0.25], ["Zn", "2b", 0, 0, 0.5], ["Si", "2d", 0, 0.5, 0.75], ["Te", "8g", 0.2242, 0.2593, 0.627]], "relaxed_in": "r²SCAN+rVV10", "starting_structure": "a calculated one, made by putting other elements into a structure from the Materials Project or the Crystallography Open Database and relaxing it with the learned potential PET-OMat"}, "ground_state": {"method": "r²SCAN+rVV10", "program": "our DFT code", "energy_above_hull_meV_per_atom": 0, "magnetic_order": "none"}, "notes_on_the_results": {"notes": ["The band edges are HSE06's, by our DFT code, 1.6 eV apart. Aligned by the mean electrostatic potential, HSE06's valence-band top lies 0.28 eV below r²SCAN+rVV10's, and its conduction-band bottom 0.19 eV above r²SCAN+rVV10's, whose gap is 1.08 eV with the supercell's settings. These values leave out spin–orbit coupling, which narrows the ground state's gap by 0.18 eV. Unless it is said below, a deep level stays put while those edges move, so its depth changes by that edge's shift.", "The defect's levels aren't settled, since at a charge of −1 the whole cell rearranged. Started from the same rearrangement, the perfect supercell gains nothing that matters in PBEsol, so the rearrangement is the defect's own, and reaches too far for this cell.", "The study goes on without counting those runs of the defect, so none of the numbers below is settled. That leaves no calculated state at a charge of −1, though one there may be stable. It may lie far lower, so any formation energy below may be far too high, and any charge beyond those that were calculated is a guess. As the Fermi level rises through the gap, the defect's charge goes from +1 to 0. (+1/0) is shallow: no deeper state of its electron was found, and a hydrogen-like model with a calculated band mass of 0.14 free-electron masses binds it by roughly 0.015 eV.", "At a charge of +1, it has 4 Te at 3.09 to 3.28 Å and 1 Ag at 3.74 Å, where Ag had 4 Te at 2.79 Å, and lies 1.0 Å off the site, and 2 Te atoms have moved 0.6 to 0.8 Å away from the defect's site.", "Formation energy, not settled: 1.66 eV with the Fermi level in mid-gap (0.88 eV at the valence-band top and 2.42 eV at the conduction-band bottom), under the conditions of growth that favour the defect most, with chemical potentials, counted from the elements at 0 K, of −4.07 eV for Sr and −0.12 eV for Ag, in equilibrium with solid Si₂Te₃ from our own calculations, solid ZnTe from the Materials Project, solid Ag₈SiTe₆ from Alexandria and solid SrTe from the Materials Project.", "At a charge of −1 at least one starting structure didn't settle, or rearranged the whole cell, and is left out.", "These further numbers aren't settled. A state at a charge of −1 isn't counted, since the whole cell rearranged. If it is counted, then by r²SCAN+rVV10's own states, at +1 and −1, (+1/−1) lies 0.31 eV below the conduction-band bottom."]}, "run_times": {"this_property": ["Our DFT code, r²SCAN single point, 2 runs (8 atoms): 7 s (36 k-points) and 16 s (200 k-points) on 4 vCPUs (Intel Xeon).", "Our DFT code, r²SCAN single point with band energies, 3 runs (8 atoms): from 10 s (75 k-points, bands at 4 k-points) to 23 s (36 k-points, bands at 62 k-points) on 4 vCPUs (Intel Xeon), summing to 44 s.", "Our DFT code, HSE06 single point with band energies (8 atoms, 75 k-points, bands at 4 k-points): 75 s on 16 vCPUs (Intel Xeon).", "Our DFT code, r²SCAN DFPT Γ-point phonons, permittivity and Born charges with their ground state (8 atoms, 5×5×5 k-mesh, 6×6×6 k-mesh for the field's response in a reduced basis): 12 min on 16 vCPUs (Intel Xeon).", "pydefect, finite-size charge corrections, 11 runs: 1 to 2 s each on 4 vCPUs (Intel Xeon), summing to 21 s.", "Its runs, timed or not, include those on the perfect crystal, and any on an element, but not those behind its hull of competing phases."]}}